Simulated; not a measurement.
{"formula": "Nb0.733W0.267B", "space_group": "Cmcm", "property": "random alloy", "of": {"alloy": "Nb1-xWxB", "x": 0.267}, "method": {"name": "r²SCAN on a special quasirandom cell of 60 atoms, at 0 K and without the entropy of mixing", "program": "The DFT code, and icet 4.0 for the arrangement", "known_error": "We have no test on such alloys, and in our tests on eight alloys of two metals, the mixing energy missed the measured or fitted one by 17 meV per atom on average, and by 48 in Cu–Au."}, "notes": ["Neither end member was found to have moments, and the cell was calculated without spin.", "The formation energy is relative to bcc W, bcc Nb and α-rhombohedral B."], "structure": {"cell": {"a": 3.262, "b": 8.644, "c": 3.144}, "sites": [[{"Nb": 0.733, "W": 0.267}, "4c", 0, 0.1452, 0.25], ["B", "4c", 0, 0.4405, 0.25]], "relaxed_in": "r²SCAN", "starting_structure": "one between the relaxed NbB and WB, both begun in the structure of NbB, which is a measured one from the Crystallography Open Database"}, "values": {"mixing_energy_meV_per_atom": -19.0, "interaction_parameter_eV_per_shared_site": -0.194, "formation_energy_eV_per_atom": -0.74, "density_g_per_cm3": 9.59, "volume_Å3_per_atom": 11.08, "volume_above_vegards_law_percent": -0.4}, "ground_state": {"method": "r²SCAN", "program": "dft", "energy_above_hull_meV_per_atom": 0}, "notes_on_the_results": {"notes": ["Among measured and predicted phases the hull is of Nb3WB4 (Pm) and NbWB2 (Amm2), and lies 17 meV per atom below the end members in this structure, from which the mixing energy is taken. The alloy lies below that hull.", "The mixing energy takes the end members on the cell's own k-points, and would be −19.1 meV per atom with them on their usual meshes. In our tests on small cells of metals, the k-points left errors of up to 4 meV per atom in the mixing energy.", "The structure is the supercell's average, in NbB's symmetry, and the atoms lie up to 0.04 Å from its sites. A learned potential took the relaxation's first steps, and DFT finished it."]}, "run_times": {"this_property": ["r²SCAN single point, 10 runs (4 atoms): from 4 s (672 k-points, light settings) to 22 s (2,250 k-points) on 4 vCPUs (AMD EPYC), summing to 88 s.", "r²SCAN single point (60 atoms, 150 k-points): 2.7 min on 16 vCPUs (AMD EPYC).", "r²SCAN relaxation, 2 runs (4 atoms, 864 k-points): 9 s (6 steps) and 9 s (5 steps) on 4 vCPUs (AMD EPYC).", "r²SCAN relaxation, 3 runs: from 10 s (4 atoms, 4,400 k-points, 6 steps) to 2.6 min (60 atoms, 4×4×4 k-mesh, 5 steps) on 16 vCPUs (AMD EPYC), summing to 3.0 min.", "r²SCAN single point with band energies, 2 runs (4 atoms): 10 s (972 k-points, bands at 704 k-points) and 10 s (1,080 k-points, bands at 775 k-points) on 4 vCPUs (AMD EPYC).", "The learned potential PET-MAD, first guess at the structure, which DFT may not use (4 atoms): 10 s on 4 vCPUs (Intel Xeon).", "The learned potential PET-MAD, relaxations of the shaken end members, with the choice of their supercell (60 atoms): 21 s on 4 vCPUs (AMD EPYC).", "icet and the learned potential PET-MAD, search for a special quasirandom structure, and its relaxation to start DFT from (60 atoms): 22 s on 4 vCPUs (AMD EPYC).", "Together these used 1.7 vCPU-hours.", "Its runs, timed or not, include those on its pure end members."]}}